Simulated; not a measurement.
{"formula": "La2HgS4", "space_group": "C2/m", "property": "refractive index and optical absorption", "method": {"name": "r²SCAN+rVV10 by independent particles, moved to HSE06's gap, without excitons, local fields, phonons or spin–orbit coupling", "program": "dft", "known_error": "In our tests on 54 crystals with direct gaps over 1.2 eV, it missed the refractive index measured below the gap by 3% on average, while Abbe numbers were about a quarter too high, and absorption near the edge was often only half the measured."}, "notes": ["If p, d or f levels of Hg form a band edge, spin–orbit coupling mixes them, which can brighten a weak or forbidden transition, though not one that parity forbids. r²SCAN+rVV10 misplaces the f levels of La, so the transitions from or to them are unreliable.", "The onsets share the error of HSE06's gap. In our tests on 150 semiconductors to which it gave 1 to 4 eV, HSE06 missed the measured gap by 0.3 eV on average, and was up to about 1 eV too narrow in ionic ones.", "The remaining notes are on the crystal's structure and ground state.", "The gap in r²SCAN+rVV10 is typically 20 to 30% too narrow, by our tests."], "structure": {"cell": {"a": 16.833, "b": 4.456, "c": 12.308, "beta": 120.86}, "sites": [["La", "4i", 0.1215, 0, 0.4545], ["La", "4i", 0.3345, 0, 0.2007], ["Hg", "4i", 0.3797, 0, 0.8313], ["S", "4i", 0.0776, 0, 0.6494], ["S", "4i", 0.263, 0, 0.379], ["S", "4i", 0.3006, 0, 0.9407], ["S", "4i", 0.4647, 0, 0.7311]], "relaxed_in": "r²SCAN+rVV10", "starting_structure": "a calculated one from the Alexandria database"}, "values": {"refractive_index_at_long_wavelengths": 2.38, "electronic_permittivity": 5.65, "refractive_index_at_589_nm": 2.51, "refractive_index_at_589_nm_by_polarisation": {"at 60° from a": 2.39, "along b": 2.41, "at 29° from c": 2.73}, "birefringence_at_long_wavelengths": 0.283, "birefringence_at_589_nm": 0.342, "abbe_number": 13, "onset_of_direct_absorption_at_1_per_μm_eV": 3.3, "onset_above_band_gap_eV": 0.22, "onset_of_direct_absorption_at_10_per_μm_eV": 3.72, "direct_absorption_at_589_nm_per_μm": 0, "efficiency_of_an_ideal_solar_cell_0.5_μm_thick_by_direct_absorption_percent": 2.4}, "ground_state": {"method": "r²SCAN+rVV10", "program": "dft", "energy_above_hull_meV_per_atom": 40, "magnetic_order": "none"}, "notes_on_the_results": {"notes": ["Every transition is moved up by 0.63 eV, which makes the least direct gap 3.08 eV, as in HSE06. That is also its band gap.", "The transition across r²SCAN+rVV10's least direct gap, at Γ, is weak: its Kane energy 2|p|²/m is 0.13 eV, as a mean over polarisations. The first transition at that point whose mean Kane energy is 1 eV or more lies 1.14 eV higher.", "The polarisations' onsets lie close together: their spread, from where one reaches 1 per μm to where all do, is 0.05 eV.", "Up to 10 eV, the mean ε₂, smoothed by 0.1 eV, has peaks of 9.1 at 4.9 eV and 9.3 at 6.2 eV.", "Sunlight (AM1.5G) offers 1.5 mA/cm² above the band gap of 3.08 eV, of which a film 500 nm thick on a mirror, with no reflection at its front, absorbs 0.9. With only the radiative loss of a perfect absorber with that gap, a film's efficiency would be 2.4%."]}, "run_times": {"this_property": ["HSE06 single point with band energies (14 atoms, 30 k-points, bands at 5 k-points): 21 s on 16 vCPUs (AMD EPYC).", "r²SCAN+rVV10 single point with independent-particle optics (14 atoms, 54 k-points, 185 bands, k·p interpolation between the k-points): 2.8 min on 4 vCPUs (Intel Xeon).", "r²SCAN+rVV10 single point with independent-particle optics (14 atoms, 54 k-points, 1 k-point for the optics, 74 empty bands): 81 s on 4 vCPUs (Intel Xeon).", "Together these used 22 vCPU-minutes."]}}